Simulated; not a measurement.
{"formula": "AcRuOsSi2", "space_group": "I-4m2", "property": "orbital make-up of the electronic states", "method": {"name": "r²SCAN, with Löwdin's projections of the states", "program": "our DFT code", "known_error": "In our tests on 61 crystals, our DFT code and VASP agreed within 0.05 eV on a centre and 1 point on a share nine times in ten, but another choice of orbitals often changes a share by 10 to 60% of itself, and typically moves a centre by 0.1 eV, or by 0.3 for an early metal's d and 0.7 for a metal's p."}, "notes": ["Our DFT code projects the states on free atoms' orbitals, made orthogonal by Löwdin's method, and our own script averages over energy, so counts and shares are approximate.", "A shell's centre is the mean energy of the middle 80% of its filled states, over all its element's atoms, and its marks are the means around their 10% and 90% points. Its count includes its share of the bonds, so a formally empty shell has one too.", "Energies are from the Fermi level, and states are counted down to −12 eV, or −17 for Ac 6d and Si 3p. A shell may have gaps between its marks, so its centre is a mean and needn't be a level. Weight in a distant band can pull a mark far out, and the centre too.", "Densities of states are of both spins, and are converged to about 5%, except beside narrow peaks and in dips. Those at the Fermi level are averaged over about 0.1 eV, so beside a steep edge they take in its tail.", "The rest of the states lies in shells that aren't named, such as most elements' outer s, or in no orbital, as between the atoms. Most metals' empty p shells aren't projected on, so their neighbours' counts and shares take in part of that weight.", "The d shell of Ac is wide enough to take in part of the neighbours' states, so its weight in the filled states and at the Fermi level can be too high.", "The f shell of Ac is empty in the free atom, so its count is mixed in from other states, and its weight in the filled states and at the Fermi level depends much on the projection.", "These states are calculated without spin–orbit coupling, which would split Os 5d."], "structure": {"cell": {"a": 4.267, "c": 10.445}, "sites": [["Ac", "2a", 0, 0, 0], ["Ru", "2c", 0, 0.5, 0.25], ["Os", "2d", 0, 0.5, 0.75], ["Si", "4e", 0, 0, 0.3519]], "relaxed_in": "r²SCAN", "starting_structure": "a calculated one from the Alexandria database"}, "values": {"filled_shells": {"Ac 6d": {"electrons_per_atom": 2.2, "centre_eV": -3.24, "lower_mark_eV": -8.5, "upper_mark_eV": -0.4}, "Ac 5f": {"electrons_per_atom": 0.5, "centre_eV": -3.3, "lower_mark_eV": -8.2, "upper_mark_eV": -0.6}, "Ru 4d": {"electrons_per_atom": 7.5, "centre_eV": -2.45, "lower_mark_eV": -5.1, "upper_mark_eV": -0.8}, "Os 5d": {"electrons_per_atom": 7.2, "centre_eV": -2.64, "lower_mark_eV": -5.3, "upper_mark_eV": -0.8}, "Si 3p": {"electrons_per_atom": 2.7, "centre_eV": -3.53, "lower_mark_eV": -6.3, "upper_mark_eV": -1.3}}, "states_at_the_fermi_level_per_eV_per_atom": 0.32, "mean_states_per_eV_per_atom_in_ranges_from_the_fermi_level": {"−1.5 to 0 eV": 0.74, "−0.3 to 0 eV": 0.43, "0 to 0.3 eV": 0.3, "0 to 1.5 eV": 0.34}, "shares_at_the_fermi_level_percent": {"Os 5d": 23, "Ac 6d": 23, "Ru 4d": 22, "Si 3p": 16, "Ac 5f": 5, "the rest": 12}, "states_at_the_fermi_level_per_eV_per_atom_of_its_element": {"Ac 6d": 0.36, "Ac 5f": 0.076, "Ru 4d": 0.36, "Os 5d": 0.37, "Si 3p": 0.13}}, "ground_state": {"method": "r²SCAN", "program": "our DFT code", "energy_above_hull_meV_per_atom": 0, "magnetic_order": "none"}, "notes_on_the_results": {"notes": ["Within 1.5 eV of the Fermi level the density of states, per eV and atom and averaged over about 0.1 eV, is highest (1.10) at −0.90 eV. It stays above half of that from −2.63 to −0.68 eV, which reaches beyond those 1.5 eV. Within 1.5 eV of the Fermi level it is lowest (0.27) at +1.25 eV."]}, "run_times": {"this_property": ["Our DFT code, r²SCAN single point with density of states (5 atoms, 9×9×9 k-mesh, 17×17×17 k-mesh for the density of states): 38 s on 4 vCPUs (AMD EPYC)."]}}